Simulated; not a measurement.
{"title": "ClF₃ breaking its Cl–F bond, on a free monolayer of WS₂", "sort": "an etchant's dissociation", "process": "chemical etching, by neutral molecules or atoms in a vacuum, with no ions, light or solvent", "equation": "the surface + ClF₃(g) → ClF₂ (near the surface, with no covalent bond to it) + F (on 1 S), where the ClF₂ is held as an anion, with a Bader charge of -0.8", "notation": "A star marks an atom that is bound to the rest of the solid, a dot a dangling bond, and (g) one molecule or atom in the gas.", "surface": "a free monolayer of WS₂.", "molecules": ["ClF₃, chlorine trifluoride"], "series": [{"series": "A molecule breaks one of its bonds on a bare surface (the surface: a free monolayer of WS₂)", "what_changes": "the etchant", "here": "ClF₃"}, {"series": "A molecule breaks one of its bonds on a bare surface (the etchant: ClF₃)", "what_changes": "the surface and its site", "here": "a free monolayer of WS₂"}], "method": {"slab": "The sheet has the bulk crystal's lattice, and one atom is held so that it can't drift. For this record DFT relaxed all but the 1 held atoms of the slab's 48 (W₁₆S₃₂), in a periodic cell of 12.68 by 12.68 Å at 120° (1.39 nm²) that is 20 Å high. The cell's sides and the held atoms' places were set beforehand, with our DFT code, another plane-wave PAW code.", "dft": "Plane-wave PAW DFT in VASP 6.6.1, with a cutoff of 500 eV, a 2×2 mesh of k-points shifted from Γ by 0.5 and 0.5 of a step, Gaussian smearing of 0.01 eV and a dipole correction. Each gas is one molecule in a box, at the same cutoff. The PAW datasets are VASP's Cl_h, F_GW_new, S_h and W_sv_GW, whose projectors are applied in real space on slabs. Structures were converged on r²SCAN+rVV10's own forces, to 0.03 eV/Å unless a doubt says otherwise, by our optimiser, in which a learned potential only chooses the next point. Each energy is then a single point from a fresh start, with its total moment held at a whole number. Where a closed shell on a slab had orbitals that polarise easily, or a narrow gap, a start with opposed moments was tried too, and a triplet if that won, if the gap was narrow or, in r²SCAN+rVV10, if one atom had filled and empty levels close together. A molecule with a small gap was tried at other total moments. Other methods began from r²SCAN+rVV10's moments, and on a slab kept an open shell's total. The lowest state is given, and that search can miss a lower one. The values in HSE06-D3(BJ), rev-vdW-DF2 and RPBE are such single points on r²SCAN+rVV10's structures, and not those methods' own minima or saddles. RPBE has no dispersion term, so can put a state that dispersion binds, as it does a large adsorbed molecule, far too high. Short launches in RPBE start each run, seed its spins, and print the charges of r²SCAN+rVV10's orbitals, which they then hold still. Their energies and forces, of which VASP can warn, aren't used. HSE06's exact exchange is on VASP's coarser grid (PRECFOCK = Fast), which by an estimate puts about 1% of such cases off by 0.02 to 0.05 eV, or over 10% of a small value.", "search": "Paths were searched with the potential PET-MAD (PET-MAD-S 1.6, learned from r²SCAN without spin), with D3(BJ) added. From 4 choices of reacting atoms it relaxed 112 poses with the bonds half made, tried to climb from 16 of them to saddles, and drove the bonds from 10 other starts, and found 23 paths, repeats included. The choices were of these sorts: with only F drawn to S; with F drawn to S and Cl to S. 6 of the lowest paths were then tried in DFT. The record gives one that runs downhill from the gas if there is one, and otherwise the lowest, preferring those without side reactions. Each saddle has a negative curvature in DFT, and was followed down on both sides. A lower path, or another reaction altogether, may exist. Any barrier between the gas and the path's start wasn't searched for in DFT. Beside those counts, a second search from 40 new starts, with another learned potential, offered DFT two further paths. The lowest product was sought from poses of the whole gas, and then by 175 relaxations in another learned potential, with the fragments set down at random sites or as in like cases' products. DFT relaxed 4 of the forms that those searches gave. The times that are listed leave out those searches' runs on the potentials.", "zero_point_terms": "They are harmonic, from the vibrations of 8 atoms at and around the reacting bonds, with all the others held. DFT's are from central differences of 0.03 Å, which soften the turning of an X–H, so that a free H₂'s or HF's reads up to about 200i cm⁻¹. "}, "known_errors": ["This sort of step hasn't been checked against measurements. Where 17 saddles from the same search were set against experiments, mostly for small molecules on silicon and metals, r²SCAN+rVV10's energy from the gas was off by 0.38 eV on average (70% of their mean size), and too low in 16. These checks, and any counts of repeated searches, are from calculations in our DFT code, another code. The quickest 26 of 28 steps that were searched afresh in both codes had the same sort of outcome, though in one a search found only a part of the path. Their r²SCAN+rVV10 barriers and other energies differed by a mean 0.018 eV (under 2%), and by at most 0.05 eV but for two reaction energies (0.13 and 0.28 eV), whose searches probably found different products. The other 2 weren't compared.", "In a random 44 steps with a whole barrier, a harder search from another seed moved that by a mean 0.04 eV (3%), and lowered no highest saddle by over 0.05 eV, but in two it found only a barrier 0.3 or 0.5 eV (5 or 48%) higher. Of eight with a partial or stray path, it lowered one by 1.05 eV (75% of those barriers' mean). Of 11 with no barrier, it gave a saddle in one. ", "Energies are electronic ones, extrapolated to no smearing, with no zero-point, thermal or entropy terms and no spin–orbit coupling. They hold for this slab and coverage, and the slab's size wasn't varied for this case.", "The usual search tries only some starts, at nearby pairs of sites, so for a dissociation it can miss a much easier route, such as an attack from another side or by a farther atom."], "reacting_bonds": {"mechanism_searched": "One Cl–F bond parts. The halves were drawn towards open atoms of the surface, but are free to end anywhere, or to part further.", "site_and_mechanism": "with only F drawn to S", "bonds_to_break": ["F51–Cl49"], "pairs_that_the_search_drew_together": ["S33–F51"]}, "outcome": "One saddle was found on the path. The lowest product found with no other bond of the gas parted is another form of ClF₂ (near the surface, with no covalent bond to it) + F (on 1 S), where the ClF₂ is held as an anion, with a Bader charge of -0.8.", "values": [{"quantity": "barrier", "definition": "The energy of the saddle less that of the adsorbed complex. The path itself starts 0.15 eV above the latter, and no barrier between those two was calculated.", "eV": {"r²SCAN+rVV10": 0.38, "HSE06-D3(BJ)": 0.77, "rev-vdW-DF2": 0.18, "RPBE": 0.17}, "agreement": "The slab's 3 methods with dispersion span 0.59 eV, or 155% of r²SCAN+rVV10's value.", "zero_point_term_to_add_eV": {"r²SCAN+rVV10": -0.04}}, {"quantity": "saddle's energy from the gas", "definition": "The energy of the saddle less that of the reactants apart. It's negative where the saddle lies below the gas's level.", "eV": {"r²SCAN+rVV10": 0.01, "HSE06-D3(BJ)": 0.44, "rev-vdW-DF2": -0.21, "RPBE": 0.24}, "agreement": "The slab's 3 methods with dispersion disagree on the sign, and span 0.65 eV.", "zero_point_term_to_add_eV": {"r²SCAN+rVV10": -0.03}}, {"quantity": "reverse barrier", "definition": "The energy of the saddle less that of the path's end.", "eV": {"r²SCAN+rVV10": 0.32, "HSE06-D3(BJ)": 0.69, "rev-vdW-DF2": 0.12, "RPBE": -0.1}, "agreement": "The slab's 3 methods with dispersion span 0.57 eV, or 178% of r²SCAN+rVV10's value. RPBE, without dispersion, has the opposite sign to r²SCAN+rVV10.", "zero_point_term_to_add_eV": {"r²SCAN+rVV10": -0.03}}, {"quantity": "largest rise", "definition": "Each method's own largest rise from one state to a later one, between the reactants and the products, among the states that it calculated. In r²SCAN+rVV10 it's from the adsorbed complex to the saddle.", "eV": {"r²SCAN+rVV10": 0.38, "HSE06-D3(BJ)": 0.77, "rev-vdW-DF2": 0.18, "RPBE": 0.34}, "agreement": "The slab's 3 methods with dispersion span 0.59 eV, or 155% of r²SCAN+rVV10's value.", "zero_point_term_to_add_eV": {"r²SCAN+rVV10": -0.04}}, {"quantity": "adsorption energy", "definition": "The energy of the adsorbed complex less that of the reactants apart. It's negative where the gas binds, before it reacts. Only places near the reacting sites were searched.", "eV": {"r²SCAN+rVV10": -0.37, "HSE06-D3(BJ)": -0.33, "rev-vdW-DF2": -0.4, "RPBE": 0.07}, "agreement": "The slab's 3 methods with dispersion agree on the sign, and span 0.07 eV, or 19% of r²SCAN+rVV10's value. RPBE, without dispersion, has the opposite sign to r²SCAN+rVV10.", "zero_point_term_to_add_eV": {"r²SCAN+rVV10": 0.01}}, {"quantity": "reaction energy", "definition": "The energy of the path's end less that of the reactants apart. It's negative where the step releases energy. The product is the minimum in which this path ends, and may not be the lowest.", "eV": {"r²SCAN+rVV10": -0.31, "HSE06-D3(BJ)": -0.25, "rev-vdW-DF2": -0.33, "RPBE": 0.34}, "agreement": "The slab's 3 methods with dispersion agree on the sign, and span 0.08 eV, or 26% of r²SCAN+rVV10's value. RPBE, without dispersion, has the opposite sign to r²SCAN+rVV10.", "zero_point_term_to_add_eV": {"r²SCAN+rVV10": 0.0}}, {"quantity": "reaction energy to the lowest product found", "definition": "The energy of the same bond's splitting, to the lowest product of a separate search over sites and conformers, which a learned potential proposed and DFT relaxed. No path to that product was calculated. This case's series take this value. In it Cl49 is bonded to F52 and F50; F51 is bonded to S33.", "eV": {"r²SCAN+rVV10": -0.48, "HSE06-D3(BJ)": -0.41, "rev-vdW-DF2": -0.54, "RPBE": 0.18}, "agreement": "The slab's 3 methods with dispersion agree on the sign, and span 0.13 eV, or 27% of r²SCAN+rVV10's value. RPBE, without dispersion, has the opposite sign to r²SCAN+rVV10."}], "rate_constants": {"about": "log₁₀ of rates in s⁻¹ over one saddle at one site, by harmonic transition-state theory. Each takes its method's energies, and r²SCAN+rVV10's quantum vibrations of the atoms that the zero-point terms cover, with those under 50 cm⁻¹ raised to that. The spread is that of the methods with dispersion. It isn't the whole error, since tunnelling, other paths, anharmonic motion and the other atoms' entropy are left out. None is given where a barrier is too low for the theory, or from a molecule that the method binds by under 3kT. They haven't been checked against measurements, and aren't rates of growth or etching.", "tables": [{"of": "From the gas over the saddle. It's for a free site and an ideal gas at 1 Torr, and holds while adsorbed molecules mostly desorb again. None is given where they would mostly fill the site.", "rates": [{"celsius": 25, "log10_per_second": {"r²SCAN+rVV10": 1.2, "HSE06-D3(BJ)": -6.0, "rev-vdW-DF2": null, "RPBE": -2.6}}, {"celsius": 250, "log10_per_second": {"r²SCAN+rVV10": 1.6, "HSE06-D3(BJ)": -2.5, "rev-vdW-DF2": 3.8, "RPBE": -0.5}, "spread_in_decades": 6.3}, {"celsius": 600, "log10_per_second": {"r²SCAN+rVV10": 2.1, "HSE06-D3(BJ)": -0.4, "rev-vdW-DF2": 3.4, "RPBE": 0.8}, "spread_in_decades": 3.8}]}, {"of": "From the adsorbed complex over the saddle. The molecule can desorb instead, so this doesn't rank gases by how readily they react.", "rates": [{"celsius": 25, "log10_per_second": {"r²SCAN+rVV10": 6.7, "HSE06-D3(BJ)": 0.1, "rev-vdW-DF2": 10.1, "RPBE": null}, "spread_in_decades": 10.0}, {"celsius": 250, "log10_per_second": {"r²SCAN+rVV10": 9.4, "HSE06-D3(BJ)": 5.6, "rev-vdW-DF2": 11.3, "RPBE": null}, "spread_in_decades": 5.7}, {"celsius": 600, "log10_per_second": {"r²SCAN+rVV10": 10.8, "HSE06-D3(BJ)": 8.6, "rev-vdW-DF2": 12.0, "RPBE": null}, "spread_in_decades": 3.4}]}, {"of": "Backwards from the path's end over the saddle.", "rates": [{"celsius": 25, "log10_per_second": {"r²SCAN+rVV10": 7.6, "HSE06-D3(BJ)": 1.4, "rev-vdW-DF2": 11.1, "RPBE": null}, "spread_in_decades": 9.7}, {"celsius": 250, "log10_per_second": {"r²SCAN+rVV10": 9.9, "HSE06-D3(BJ)": 6.3, "rev-vdW-DF2": 11.8, "RPBE": null}, "spread_in_decades": 5.5}, {"celsius": 600, "log10_per_second": {"r²SCAN+rVV10": 11.1, "HSE06-D3(BJ)": 8.9, "rev-vdW-DF2": 12.3, "RPBE": null}, "spread_in_decades": 3.4}]}]}, "states": {"about": "All of these are r²SCAN+rVV10's, unless a key names another method. An atom's number is its place in the cell, and a bonded neighbour is any atom within about 1.3 times the sum of the covalent radii, which at a saddle can be a mere contact. Energies count from the surface before the step, with any arriving gas far away. An imaginary wavenumber is from DFT's curvature along a direction that the optimiser's model gave, so its size is roughly a lower limit. A slab's gap and edges are those of the whole thin slab at its k-points, surface states and underside included, so they aren't the material's own. Those points omit Γ, so they can overstate even the slab's gap, and serve only to compare states. Where a molecule has no bound empty level, its LUMO is a state of its box. The dipole is the whole cell's, and is positive where its positive end is on top. Bader's charges are from VASP's smooth valence density, in basins that critic2 found, and in tests lay up to 0.23 e from those of our DFT code (about 6% of Si's, and 10% of H's). ", "in_order": [{"state": "the surface before the step", "is": "a minimum", "bonded_neighbours_Å": {"S33": "W21 2.41, W20 2.41, W17 2.41"}, "bader_charges_e": {"S33": -0.71}, "gap_eV": {"r²SCAN+rVV10": 2.11, "HSE06-D3(BJ)": 2.49}, "band_edges_from_the_vacuum_eV": {"r²SCAN+rVV10": {"highest_filled": -6.01, "lowest_empty": -3.9}, "HSE06-D3(BJ)": {"highest_filled": -6.18, "lowest_empty": -3.69}}, "dipole_e_Å": 0.0}, {"state": "the arriving gas", "is": "a molecule of ClF₃", "lengths_Å": {"F51–Cl49": 1.61}, "bonded_neighbours_Å": {"Cl49": "F51 1.61, F50 1.72, F52 1.72", "F51": "Cl49 1.61"}, "bader_charges_e": {"Cl49": 1.3, "F51": -0.36}, "homo_lumo_gap_eV": {"r²SCAN+rVV10": 3.45, "HSE06-D3(BJ)": 5.15}}, {"state": "the adsorbed complex", "is": "a minimum off the path, the lowest that was found with the gas whole, which may lie at another site", "energy_eV": -0.37, "lengths_Å": {"F51–Cl49": 1.64, "Cl49–S44": 2.86, "F52–S43": 3.22}, "bonded_neighbours_Å": {"S43": "W26 2.40, W31 2.40, W27 2.41", "S44": "W32 2.40, W28 2.40, W27 2.40", "Cl49": "F51 1.64, F52 1.74, F50 1.74", "F51": "Cl49 1.64", "F52": "Cl49 1.74"}, "bader_charges_e": {"S43": -0.68, "S44": -0.71, "Cl49": 1.21, "F51": -0.37, "F52": -0.49, "sum over the atoms from the gas": -0.14}, "gap_eV": {"r²SCAN+rVV10": 1.53, "HSE06-D3(BJ)": 2.14}, "dipole_e_Å": -0.31}, {"state": "the path's start", "is": "a minimum", "energy_eV": -0.22, "lengths_Å": {"F51–Cl49": 1.63, "S33–F51": 3.01}}, {"state": "the saddle", "is": "a saddle", "energy_eV": 0.01, "lengths_Å": {"F51–Cl49": 2.06, "S33–F51": 2.01}, "bonded_neighbours_Å": {"S33": "F51 2.01, W17 2.36, W21 2.38, W20 2.38", "Cl49": "F50 1.74, F52 1.79, F51 2.06", "F51": "S33 2.01, Cl49 2.06"}, "bader_charges_e": {"S33": -0.43, "Cl49": 0.8, "F51": -0.41, "sum over the atoms from the gas": -0.62}, "gap_eV": {"r²SCAN+rVV10": 0.82, "HSE06-D3(BJ)": 1.17}, "dipole_e_Å": -0.77}, {"state": "the path's end", "is": "a minimum", "energy_eV": -0.31, "lengths_Å": {"F51–Cl49": 2.89, "S33–F51": 1.57}, "bonded_neighbours_Å": {"S33": "F51 1.57, W21 2.33, W20 2.33, W17 2.35", "Cl49": "F50 1.76, F52 1.99", "F51": "S33 1.57"}, "bader_charges_e": {"S33": 0.14, "Cl49": 0.3, "F51": -0.61, "sum over the atoms from the gas": -1.44}, "gap_eV": {"r²SCAN+rVV10": 0.69, "HSE06-D3(BJ)": 1.75}, "dipole_e_Å": -1.29}]}, "structures": {"about": "Positions in Å of the reacting groups and the atoms that hold them, with the vacuum along +z. The minima and saddles are r²SCAN+rVV10's. The slab is periodic in its plane, so two bonded atoms may be printed a cell apart.", "the path's start": "W17 0.00 1.83 7.56; W20 1.58 -0.92 7.56; W21 3.17 1.83 7.56; S33 1.59 0.92 9.12; Cl49 -0.57 2.03 13.03; F50 0.54 1.27 14.09; F51 0.39 1.58 11.80; F52 -1.61 2.76 11.86", "the saddle": "W17 -0.02 1.84 7.55; W20 1.58 -0.93 7.57; W21 3.18 1.85 7.57; S33 1.57 0.93 9.05; Cl49 0.11 1.79 12.74; F50 1.45 1.07 13.58; F51 1.01 1.26 10.95; F52 -1.20 2.51 11.74", "the path's end": "W17 -0.04 1.85 7.56; W20 1.60 -0.98 7.52; W21 3.24 1.85 7.51; S33 1.63 0.90 8.91; Cl49 -0.41 1.77 12.02; F50 0.80 0.80 12.87; F51 1.83 0.80 10.46; F52 -1.74 2.83 10.99"}, "run_times": ["search for the step's paths with the learned potential PET-MAD and D3(BJ) (52 atoms): 1,125 s on 16 vCPUs (AMD EPYC).", "starts for a second search with the learned potential PET-MAD and D3(BJ) (52 atoms): 144 s on 8 vCPUs (AMD EPYC).", "searches for saddles and their ends with a learned potential, and not DFT (52 atoms): 47 s on one shared H100.", "single points on a second search's paths with the learned potential PET-MAD and D3(BJ) (52 atoms): 32 s on 4 vCPUs (AMD EPYC).", "r²SCAN+rVV10 relaxation in VASP, with the learned potential PET-MAD choosing the steps, 8 runs (48 to 52 atoms): 432 to 2,631 s each on 32 vCPUs (AMD EPYC, Intel Xeon).", "r²SCAN+rVV10 single point in VASP, after a rough start in RPBE, 11 runs (48 to 52 atoms): 685 to 3,543 s each on 32 vCPUs (AMD EPYC, Intel Xeon).", "r²SCAN+rVV10 relaxation of a molecule in VASP, with the learned potential PET-MAD choosing the steps (4 atoms): 225 s on 8 vCPUs (Intel Xeon).", "r²SCAN+rVV10 single point of a molecule in VASP, after a rough start in RPBE (4 atoms): 160 s on 8 vCPUs (AMD EPYC).", "r²SCAN+rVV10 search for saddles and their ends in VASP, with the learned potential PET-MAD choosing the steps (52 atoms): 14,483 s on 32 vCPUs (AMD EPYC).", "rev-vdW-DF2 single point in VASP, after a rough start in RPBE, 5 runs (48 to 52 atoms): 625 to 1,312 s each on 16 vCPUs (AMD EPYC, Intel Xeon).", "RPBE single point in VASP, after a rough start in RPBE, 5 runs (48 to 52 atoms): 482 to 801 s each on 16 vCPUs (AMD EPYC).", "HSE06-D3(BJ) single point in VASP, after a rough start in RPBE, 5 runs (48 to 52 atoms): 4,831 to 19,439 s each on 32 vCPUs (AMD EPYC, Intel Xeon).", "rev-vdW-DF2 single point of a molecule in VASP, after a rough start in RPBE (4 atoms): 90 s on 8 vCPUs (AMD EPYC).", "RPBE single point of a molecule in VASP, after a rough start in RPBE (4 atoms): 54 s on 8 vCPUs (AMD EPYC).", "HSE06-D3(BJ) single point of a molecule in VASP, after a rough start in RPBE (4 atoms): 32 s on 8 vCPUs (AMD EPYC).", "r²SCAN+rVV10 force constants by finite differences in VASP, 4 runs (48 to 52 atoms): 2,545 to 6,554 s each on 32 vCPUs (AMD EPYC).", "r²SCAN+rVV10 force constants by finite differences in VASP (4 atoms): 661 s on 8 vCPUs (AMD EPYC)."]}